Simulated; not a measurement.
{"formula": "Fe2Pd8Pt", "space_group": "C2/m", "property": "magnetocrystalline anisotropy and orbital moments", "method": {"name": "r²SCAN with spin–orbit coupling, in the projected form, by second variation, summed by tetrahedra", "program": "dft", "known_error": "On 20 ferromagnetic metals in our tests, given their measured structures and orders, it had the measured easy direction for 16 and the anisotropy constant within a factor of two for 10, but another order can reverse its sign. r²SCAN has no unique form for spins that can tilt. On 60 random magnets with small cells, in the DFT code but with smearing, older PAW data and coarser k-meshes, the spin–orbit part in its multicollinear form, which we trust less, differed from the projected form's by a median of 21%, and had the other sign for 6. In the projected form, second variation came within 10% of self-consistent runs for 56 of the 58 of those that had both."}, "notes": ["The anisotropy field is 2K/M, the magnetic hardness is √(K/μ₀M²), and the bound on the energy product is for a coercivity as large as that field.", "The anisotropy is for 0 K, and includes the dipolar energy. We haven't tested the orbital moments against measurements.", "An element's sites are numbered as they come in the structure.", "The remaining notes are on the crystal's structure and ground state.", "r²SCAN puts the magnetic metals Cr, Fe and Co too low in energy beside many of their compounds, so one that has been made can seem unstable, most of all where that element is among its competing phases.", "r²SCAN can give a metal moments that are too large, or that the real one lacks, and can choose the wrong order."], "caution": "Some of these results are doubtful; see the notes after them.", "structure": {"cell": {"a": 13.836, "b": 3.919, "c": 6.204, "beta": 107.31}, "sites": [["Fe", "4i", 0.277, 0, 0.3492], ["Pd", "4i", 0.1, 0, 0.4607], ["Pd", "4i", 0.1813, 0, 0.9156], ["Pd", "4i", 0.3534, 0, 0.793], ["Pd", "4i", 0.4538, 0, 0.2705], ["Pt", "2a", 0, 0, 0]], "relaxed_in": "r²SCAN", "starting_structure": "a calculated one from the Alexandria database"}, "values": {"anisotropy_constant_MJ_per_m3": 0.33, "anisotropy_energy_meV_per_magnetic_atom": 0.17, "easy_axis": "[−0.45 0 1]", "hard_axis": "[0.45 0 1]", "direction_is_clear_of_the_k_point_error": true, "anisotropy_field_T": 1.2, "magnetic_hardness_parameter": 0.91, "bound_on_the_energy_product_kJ_per_m3": 99, "spin_magnetisation_T": 0.71, "orbital_moments_μB": {"spins along [−0.45 0 1]": {"Fe": 0.06, "Pd1": 0.03, "Pd2": 0.035, "Pd3": 0.03, "Pd4": 0.028, "Pt": 0.12}, "spins along b": {"Fe": 0.057, "Pd1": 0.028, "Pd2": 0.022, "Pd3": 0.034, "Pd4": 0.032, "Pt": 0.141}}}, "ground_state": {"method": "r²SCAN", "program": "dft", "energy_above_hull_meV_per_atom": 24, "magnetic_order": "ferromagnetic"}, "notes_on_the_results": {"notes": ["Spin–orbit coupling is added to the collinear state by second variation. In r²SCAN the spin moments within atomic spheres are Fe 3.53, Pd1 0.34, Pd2 0.33, Pd3 0.33, Pd4 0.31, Pt 0.35 μB. The magnetic atoms are taken to be those of Fe.", "The easiest direction is [−0.45 0 1]. Spins along b cost 0.166 meV per magnetic atom more, and along [0.45 0 1], the hardest, 0.664. The barrier between the first two is K = 0.331 MJ/m³, to within about 0.125 from the k-points and how they are summed.", "In meV per magnetic atom, the energy along b less that along [−0.45 0 1] is made of +0.057 from spin–orbit coupling in second variation with smearing, +0.125 from removing the smearing and −0.017 from the dipolar fields between the atoms (without a sample's shape). Half the change in each element's spin–orbit energy is Fe +0.064, Pd −0.333, Pt +0.295. That splits what two elements cause together equally between them, and would add up to the first part if second order were exact. The shares leave out what removing the smearing adds, so they are at best a rough guide to which element causes the anisotropy.", "Orbital moments are means over a site's atoms, projected on orthogonalised (Löwdin) atomic orbitals, in second variation, and positive where parallel to the atom's spin.", "The elements' parts nearly cancel, so second variation may be far off a self-consistent result.", "The dipolar part is summed over the spin density of the run without spin–orbit coupling. It leaves out each atom's field on itself, taking an atom to be all the points that lie nearest to it.", "In its projected form, r²SCAN sees the spin density only along the direction that is being tested, so a tilt of the spins away from that direction has no exchange field.", "The finest k-mesh has 7,290 points. The directions' energies are summed on it by tetrahedra, which have no smearing but converge more slowly with the k-mesh. The density, the spin and orbital moments and the elements' shares have a Gaussian smearing of 0.1 eV. The PAW data and the cutoff, of 627 eV, are the defaults of the DFT code."]}, "run_times": {"this_property": ["r²SCAN single point (11 atoms, 270 k-points, spin-polarised): 49 s on 8 vCPUs (Intel Xeon).", "NumPy and SciPy, dipolar sum over the spin density: 6 s on 8 vCPUs (Intel Xeon).", "r²SCAN single point with force-theorem magnetic anisotropy, continued from the converged state, 2 runs (11 atoms, 270 k-points, spin-polarised): 8.4 min (2,160-point k-mesh for the non-self-consistent bands) and 18 min (7,290-point k-mesh for the non-self-consistent bands) on 8 vCPUs (Intel Xeon).", "Together these used 3.6 vCPU-hours."]}}